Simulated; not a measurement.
{"material": "amorphous Sm₀.₉Ti₀.₁O₁.₃₃N₀.₁₅ on 4H-SiC", "family": "amorphous insulators on GaN and silicon carbide", "design": {"channel": "4H-SiC", "host": "Sm", "guest": "Ti", "share": 0.1, "nitrogen": 0.1}, "what": "one cell of amorphous Sm₀.₉Ti₀.₁O₁.₃₃N₀.₁₅", "formula": "Sm36Ti4N6O53", "method": "Quenched from the melt with the learned potential PET-MAD, which also gave the vibrations, and relaxed with its cell in r²SCAN (our DFT code). The gap with vibrations is from one snapshot, so its difference from the gap at rest is noisy. A gap is at Γ. It passes over one filled level for every 20 anions, and up to as many empty ones that are spread over fewer than ten atoms. The optical permittivity is from r²SCAN in VASP.", "check_against_measurements": {"summary": "Barriers for holes were compared with 18 photoemission values from three groups, mostly of simple oxides on GaN. A change of insulator within one group's values was 0.63 eV off, against 1.03 eV for predicting no change, but among the metal oxides alone it was hardly better than predicting no change. Barriers for electrons failed the same check (1.6 eV off, no better than no change), and oxynitrides, the interface's own dipole and the other properties are unchecked.", "properties": {"barrier for holes": {"bar": "missed, with an error in a change of 0.63 eV, where 0.5 was allowed and predicting no change gives 1.03", "least_change_taken_as_resolved": "0.65 eV"}}, "failed": {"barrier for electrons": "an error in a change of 1.63 eV, against a bar of 0.50 and 1.60 for predicting no change"}}, "known_limit": "Against 12 measured cases on GaN and SiC, ten of this method's conduction edges were within about 0.8 eV, as often high as low. MgO's was about 3 eV too low, and that of an oxide of Al and Ti 1.5 eV too high. So a change in the barrier for electrons between insulators was no better than predicting none. Where our DFT code holds a lanthanide's 4f shell in the core, it uses pslibrary's PAW files with an added f projector. That projector was set by agreement with VASP, so a repeat in VASP isn't wholly independent.", "caveats": ["The learned potential treated Sm as Y. DFT has Sm with its 4f shell in the core, so the edges leave out any 4f levels.", "By our own rule, a cell is partly crystallised if its cations' strongest Bragg peak is over half a perfect crystal's. Glassy ones have 0.15 to 0.4 of it, and some lie between.", "The hybrid's gaps of these glasses can miss those of real films by about 2 eV either way. Silica's is 9.9 eV against a measured 8.9 (Afanas'ev and Stesmans, 2000), and MgO's barriers on GaN are 2.3 eV for holes and 0.1 for electrons, against a measured 1.2 and 2.8 (Supardan and colleagues, 2019)."], "quench_ps": 13.8, "partly_crystallised": false, "density_g_cm3": 6.861, "optical_permittivity_zz": 4.285, "gap_ev": {"r2scan": 2.968, "hse06": 3.734, "dielectric_dependent_pbe0": 4.332, "dielectric_dependent_pbe0_with_vibrations": 4.189}, "cations": {"Sm": {"anions_around": 6.167, "median_bond_angstrom": 2.369}, "Ti": {"anions_around": 4.75, "median_bond_angstrom": 1.899}}, "largest_force_left_ev_angstrom": 0.04, "structure_from_learned_potential": {"lattice_angstrom": [[11.338, 0.0, 0.0], [0.0, 11.338, 0.0], [0.0, 0.0, 11.338]], "sites_fractional": [["O", 0.2739, 0.8312, 0.9114], ["Sm", 0.0887, 0.7888, 0.8471], ["N", 0.8825, 0.5945, 0.6354], ["O", 0.5585, 0.2736, 0.8436], ["Sm", 0.969, 0.4795, 0.7683], ["Sm", 0.4512, 0.8492, 0.7992], ["N", 0.1153, 0.8008, 0.6529], ["Sm", 0.8942, 0.8974, 0.0466], ["O", 0.2107, 0.9661, 0.4477], ["O", 0.0782, 0.1357, 0.7257], ["Sm", 0.5426, 0.0949, 0.2586], ["O", 0.6782, 0.0048, 0.3812], ["Ti", 0.1768, 0.2166, 0.8361], ["O", 0.1738, 0.1863, 0.433], ["O", 0.0171, 0.2199, 0.2339], ["Sm", 0.0525, 0.6468, 0.5414], ["Sm", 0.9824, 0.4049, 0.315], ["Sm", 0.0635, 0.0445, 0.3286], ["O", 0.4998, 0.7334, 0.9596], ["Sm", 0.6302, 0.375, 0.1988], ["O", 0.8566, 0.0961, 0.6689], ["O", 0.7525, 0.5163, 0.2639], ["Sm", 0.6556, 0.1635, 0.9844], ["Sm", 0.8229, 0.5798, 0.0772], ["N", 0.618, 0.7985, 0.6887], ["O", 0.639, 0.043, 0.6194], ["O", 0.2013, 0.5819, 0.1619], ["O", 0.4227, 0.7035, 0.2158], ["O", 0.1171, 0.4922, 0.6357], ["Sm", 0.1398, 0.4736, 0.0224], ["Sm", 0.5008, 0.3497, 0.4675], ["O", 0.3677, 0.7008, 0.7034], ["Sm", 0.317, 0.5648, 0.3533], ["N", 0.3764, 0.5153, 0.9457], ["N", 0.262, 0.3328, 0.7781], ["O", 0.2967, 0.1284, 0.9053], ["O", 0.9671, 0.6044, 0.3656], ["O", 0.6361, 0.2483, 0.3475], ["O", 0.7592, 0.3035, 0.0714], ["Sm", 0.5709, 0.8982, 0.5167], ["Sm", 0.072, 0.7186, 0.2298], ["Sm", 0.5977, 0.6496, 0.2766], ["Sm", 0.2363, 0.9852, 0.0346], ["O", 0.8518, 0.3238, 0.7379], ["O", 0.6187, 0.5365, 0.066], ["O", 0.6314, 0.4846, 0.5513], ["Sm", 0.6704, 0.3907, 0.7243], ["O", 0.7514, 0.833, 0.9303], ["Sm", 0.8015, 0.8708, 0.3375], ["Sm", 0.2167, 0.3479, 0.5518], ["O", 0.5141, 0.2371, 0.1011], ["O", 0.4014, 0.96, 0.6446], ["O", 0.9708, 0.4408, 0.114], ["O", 0.4953, 0.478, 0.3101], ["O", 0.9652, 0.715, 0.061], ["O", 0.0312, 0.2932, 0.8943], ["O", 0.3901, 0.2141, 0.3438], ["Sm", 0.2792, 0.5358, 0.7513], ["Sm", 0.4938, 0.1348, 0.7067], ["O", 0.3654, 0.2053, 0.5741], ["O", 0.5904, 0.5571, 0.7863], ["O", 0.4422, 0.7466, 0.453], ["Sm", 0.7732, 0.6968, 0.7693], ["O", 0.9658, 0.8972, 0.2328], ["O", 0.2126, 0.8265, 0.1526], ["Ti", 0.3185, 0.1053, 0.4556], ["O", 0.6103, 0.2599, 0.6019], ["Sm", 0.3408, 0.867, 0.2903], ["Sm", 0.9349, 0.2517, 0.0617], ["O", 0.2277, 0.3103, 0.0596], ["Ti", 0.529, 0.5745, 0.9366], ["O", 0.7215, 0.7701, 0.1773], ["O", 0.1973, 0.7168, 0.3989], ["O", 0.0573, 0.9541, 0.9646], ["Sm", 0.5168, 0.6317, 0.598], ["O", 0.9207, 0.9924, 0.4552], ["Sm", 0.734, 0.9614, 0.7676], ["O", 0.6956, 0.7313, 0.4283], ["Sm", 0.2829, 0.8219, 0.5617], ["O", 0.9026, 0.8598, 0.7517], ["O", 0.1209, 0.5893, 0.8655], ["O", 0.8438, 0.1217, 0.9095], ["O", 0.1761, 0.4158, 0.36], ["O", 0.5672, 0.0097, 0.872], ["Sm", 0.7504, 0.1655, 0.4921], ["Sm", 0.2303, 0.2556, 0.2431], ["Sm", 0.3226, 0.6976, 0.0525], ["Sm", 0.7931, 0.5396, 0.4666], ["O", 0.7041, 0.0278, 0.1169], ["Sm", 0.3943, 0.3094, 0.9555], ["O", 0.4379, 0.9991, 0.3989], ["O", 0.833, 0.5511, 0.8878], ["O", 0.8643, 0.3476, 0.4494], ["O", 0.2201, 0.0652, 0.2121], ["Ti", 0.9217, 0.1871, 0.7814], ["Sm", 0.6054, 0.8729, 0.0564], ["O", 0.4471, 0.9518, 0.1463], ["Sm", 0.0078, 0.9669, 0.6247], ["N", 0.3621, 0.4829, 0.5437]]}, "structure_after_r2scan": {"lattice_angstrom": [[11.752, -0.285, -0.117], [-0.285, 11.678, -0.024], [-0.117, -0.024, 11.535]], "sites_fractional": [["O", 0.2822, 0.8304, 0.9111], ["Sm", 0.095, 0.7818, 0.8488], ["N", 0.8855, 0.603, 0.6321], ["O", 0.5512, 0.282, 0.8445], ["Sm", 0.9675, 0.476, 0.7538], ["Sm", 0.4596, 0.8444, 0.8028], ["N", 0.1219, 0.8036, 0.658], ["Sm", 0.9017, 0.87, 0.0434], ["O", 0.224, 0.9687, 0.4411], ["O", 0.0721, 0.1472, 0.7378], ["Sm", 0.5469, 0.0992, 0.2611], ["O", 0.6904, 0.0143, 0.3912], ["Ti", 0.1707, 0.2251, 0.8511], ["O", 0.179, 0.1817, 0.4274], ["O", 0.0219, 0.2094, 0.2346], ["Sm", 0.0534, 0.6519, 0.5385], ["Sm", 0.9906, 0.3986, 0.3197], ["Sm", 0.0701, 0.0315, 0.328], ["O", 0.5012, 0.731, 0.9689], ["Sm", 0.6195, 0.3784, 0.2061], ["O", 0.8637, 0.0907, 0.6686], ["O", 0.748, 0.5248, 0.2549], ["Sm", 0.6512, 0.1778, 0.9819], ["Sm", 0.8212, 0.5349, 0.0636], ["N", 0.6264, 0.8027, 0.6874], ["O", 0.6392, 0.053, 0.6306], ["O", 0.1989, 0.5735, 0.159], ["O", 0.4182, 0.7018, 0.2207], ["O", 0.1146, 0.4933, 0.6232], ["Sm", 0.1382, 0.4638, 0.0113], ["Sm", 0.4963, 0.3517, 0.4753], ["O", 0.375, 0.7031, 0.6969], ["Sm", 0.3183, 0.5665, 0.3549], ["N", 0.3737, 0.517, 0.9448], ["N", 0.2462, 0.3389, 0.7828], ["O", 0.2947, 0.1348, 0.894], ["O", 0.9705, 0.5924, 0.3634], ["O", 0.632, 0.2571, 0.3567], ["O", 0.7627, 0.324, 0.073], ["Sm", 0.5722, 0.9086, 0.5188], ["Sm", 0.0699, 0.7054, 0.226], ["Sm", 0.6008, 0.656, 0.2625], ["Sm", 0.2468, 0.9863, 0.0312], ["O", 0.8484, 0.3153, 0.7181], ["O", 0.6126, 0.5317, 0.0591], ["O", 0.6344, 0.4868, 0.561], ["Sm", 0.6726, 0.4036, 0.7377], ["O", 0.7434, 0.8361, 0.9312], ["Sm", 0.8048, 0.8715, 0.35], ["Sm", 0.2143, 0.3402, 0.5554], ["O", 0.51, 0.2426, 0.0993], ["O", 0.413, 0.9552, 0.65], ["O", 0.9776, 0.4286, 0.1167], ["O", 0.4974, 0.4834, 0.3164], ["O", 0.9558, 0.6918, 0.0516], ["O", 0.0191, 0.2983, 0.8945], ["O", 0.3889, 0.2177, 0.3382], ["Sm", 0.2796, 0.5395, 0.7446], ["Sm", 0.4908, 0.1346, 0.7093], ["O", 0.3656, 0.2012, 0.569], ["O", 0.5809, 0.5657, 0.7905], ["O", 0.4399, 0.7527, 0.4539], ["Sm", 0.7749, 0.6994, 0.7707], ["O", 0.9645, 0.8805, 0.2329], ["O", 0.2101, 0.8212, 0.1502], ["Ti", 0.3213, 0.1112, 0.4434], ["O", 0.6063, 0.266, 0.6101], ["Sm", 0.3397, 0.8669, 0.2924], ["Sm", 0.9297, 0.2431, 0.0636], ["O", 0.2121, 0.2913, 0.0382], ["Ti", 0.5231, 0.5788, 0.9376], ["O", 0.7162, 0.7985, 0.1828], ["O", 0.1991, 0.7161, 0.3942], ["O", 0.0659, 0.9423, 0.968], ["Sm", 0.5234, 0.6371, 0.5911], ["O", 0.9466, 0.9604, 0.4646], ["Sm", 0.739, 0.9671, 0.7746], ["O", 0.692, 0.7237, 0.4263], ["Sm", 0.2865, 0.8268, 0.5626], ["O", 0.9083, 0.8583, 0.7695], ["O", 0.1187, 0.5841, 0.8594], ["O", 0.8358, 0.1333, 0.9027], ["O", 0.1813, 0.4086, 0.3604], ["O", 0.573, 0.0142, 0.876], ["Sm", 0.7458, 0.1841, 0.5093], ["Sm", 0.2269, 0.2539, 0.2353], ["Sm", 0.3217, 0.6962, 0.054], ["Sm", 0.791, 0.5386, 0.4607], ["O", 0.685, 0.056, 0.1243], ["Sm", 0.3936, 0.3127, 0.9517], ["O", 0.4419, 0.0088, 0.4019], ["O", 0.8137, 0.5239, 0.8669], ["O", 0.862, 0.3524, 0.4492], ["O", 0.2257, 0.0627, 0.212], ["Ti", 0.9193, 0.1933, 0.7785], ["Sm", 0.6054, 0.889, 0.0572], ["O", 0.4412, 0.951, 0.1436], ["Sm", 0.0151, 0.9675, 0.642], ["N", 0.3612, 0.4804, 0.5486]]}, "run_times": ["r²SCAN and HSE06 on the channel's crystal in our DFT code (8 atoms): 8 s on 16 vCPUs (Intel Xeon).", "melt, quench and vibrations of the glass with PET-MAD, 6 runs (99 atoms): 1,243 to 2,421 s each on 4 vCPUs (AMD EPYC, Intel Xeon).", "r²SCAN relaxation of the glass in our DFT code, 6 runs (99 atoms): 247 to 1,039 s each on 16 vCPUs (AMD EPYC, Intel Xeon).", "levels of the glass in our DFT code, once with HSE06 and twice with dielectric-dependent PBE0, 6 runs (99 atoms): 395 to 1,073 s each on 16 vCPUs (Intel Xeon).", "melt and quench of the insulator on the channel with PET-MAD, 10 runs (271 atoms): 730 to 1,606 s each on 16 vCPUs (AMD EPYC, Intel Xeon).", "r²SCAN relaxation of the stack in our DFT code, 10 runs (367 atoms): 254 to 468 s each on 16 vCPUs (AMD EPYC, Intel Xeon)."]}